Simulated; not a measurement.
{"formula": "LiBr", "space_group": "Fm-3m", "property": "the thermal expansion, the Grüneisen parameter, and the volume and bulk modulus when warm", "method": {"name": "quasi-harmonic phonons, starting from the crystal as relaxed in r²SCAN", "program": "The DFT code; the learned potential PET-OMAD; the learned potential PET-MAD; the learned potential PET-OMat", "settings": {"functional": "r2SCAN", "axes": false}, "run_in": "r²SCAN", "by_quantity": ["bulk modulus: r²SCAN, Reuss's bound at 300 K", "Grüneisen parameter, linear thermal expansion: r²SCAN, quasi-harmonic to first order, at 300 K", "heat capacity: r²SCAN, quasi-harmonic to first order, at constant pressure, with the electrons' part, if any, at 300 K"], "in_general": "Phonons at a few wavevectors are calculated with the crystal pulled and pushed, after relaxing it in the chosen functional. Grüneisen's relation gives the expansion, at the volume of 0 K. Further anharmonicity and magnetic disorder are left out. For 50 simple crystals at 300 K, PBEsol and r²SCAN were typically 5–10% off measurement, and one time in ten a quarter off (Adachi, 2009; Corruccini and Gniewek, 1961; others). The DFT code gives the forces and stresses. Our own scripts take the compliance and the phonons by finite differences, and sum over the modes. Learned potentials, on structures that they relaxed, usually guide the choice of wavevectors and swelling.", "caveats": ["Learned potentials only chose its wavevectors and screened its stability.", "Here the full approximation takes each frequency as a straight line in the strain. In our test on seven cubic crystals, a fifth to a third of its rise over the first-order value came from that simplification.", "This first-order formula was chosen here over the full quasi-harmonic one because it matched measured expansions better, and this crystal may have been among those compared."]}, "caution": "Some of these results are doubtful; see the notes after them.", "structure": {"cell": {"a": 5.481}, "sites": [["Li", "4a", 0, 0, 0], ["Br", "4b", 0.5, 0.5, 0.5]], "relaxed_in": "r²SCAN", "starting_structure": "a measured one from the Crystallography Open Database"}, "values": {"mean_linear_thermal_expansion_at_300_K_by_r²SCAN_in_10⁻⁶/K": 52.2, "mean_linear_thermal_expansion_from_300_to_1000_K_by_r²SCAN_in_10⁻⁶/K": null, "mean_Grüneisen_parameter_at_300_K_by_r²SCAN": 2.17, "thermal_pressure_coefficient_at_300_K_by_r²SCAN_in_MPa/K": 4.1, "Reuss_bulk_modulus_at_300_K_by_r²SCAN_in_GPa": "22.8 (and 27.9 at 0 K without vibrations)", "heat_capacity_at_constant_pressure_at_300_K_by_r²SCAN_in_J/(K·mol_of_atoms)": 26.2, "volume_at_300_K_with_vibrations_by_r²SCAN_in_Å³_per_atom": "21.66 (and 20.58 without them)", "mean_linear_thermal_expansion_at_300_K_in_the_full_quasi-harmonic_approximation_by_r²SCAN_in_10⁻⁶/K": null, "share_of_the_positive_part_of_the_expansion_at_300_K_that_modes_with_a_negative_Grüneisen_parameter_cancel_by_r²SCAN_in_%": 0}, "notes_on_the_results": {"notes": ["Thermal expansion, quasi-harmonic to first order, in the DFT code with r²SCAN. The phonons are frozen waves at 2 special wavevectors, in supercells of up to 8 atoms, with the crystal pulled and pushed by up to 0.8%. The wavevectors were chosen by the learned potentials PET-OMAD and PET-MAD, which give 45.7 and 45.8 × 10⁻⁶/K for the mean coefficient, on structures that the potentials relaxed and DFT didn't. In our tests such a set typically missed a denser one's mean coefficient by 1%, and one time in ten by 4%.", "At 300 K the mean linear coefficient is 52.2 × 10⁻⁶/K. The mean coefficient is 38.2 at 100 K, 49.4 at 200 K and 53.2 at 400 K. By 500 K its mean length has changed by over 1.7%, beyond which this first-order theory isn't trusted. At face value, and if the crystal stays solid, it gives 53.7 at 500 K, 54.2 at 700 K, 54.4 at 1000 K, 54.5 at 1300 K and an average of 53.9 from 300 to 1000 K, which isn't counted as a result. The modes and the stiffness are kept as at 0 K, so a real crystal's coefficient usually rises further when hot.", "At 300 K the coefficient is the mean Grüneisen parameter, 2.17, times the heat capacity, 1.89 J/(K cm³), over three times the bulk modulus, 26.2 GPa by Reuss's bound, all at the volume that zero-point motion gives at 0 K. The first two multiply to the thermal pressure coefficient, by which the pressure rises at fixed volume: 4.10 MPa/K. The full quasi-harmonic approximation, which lets the crystal soften as it swells, gives 84.3 × 10⁻⁶/K, which differs by over 15%, and so isn't counted as a result. In our test on alkali halides it was, in PBEsol, 30 to 60% above measurement, and in r²SCAN 10 to 25%, while the first-order value was within 10% in both. Here the full approximation takes each frequency as a straight line in the strain. In our test on seven cubic crystals, a fifth to a third of its rise over the first-order value came from that simplification.", "The lower half of the modes, at 86 cm⁻¹ on average and with 98% of their kinetic energy on Br, have a Grüneisen parameter of 1.71, and add 21.2 × 10⁻⁶/K to the mean coefficient. For the upper half (205 cm⁻¹, 98% on Li) those are 2.68 and 31.0. In our test, a finer set of wavevectors typically moved such a parameter by under 0.1, but by up to 0.4, and a frequency by up to 6%. No mode at these wavevectors has a negative Grüneisen parameter.", "Zero-point motion changes the static crystal's volume by +1.68%, and warming to 300 K by a further +3.50%, which makes 21.66 Å³ per atom. That takes the bulk modulus from the static crystal's 27.9 GPa to 22.8. The heat capacity at 300 K is 23.7 J/(K·mol of atoms) at constant volume, and 26.2 at constant pressure.", "The calculated modes' frequencies follow, in cm⁻¹ at the volume of 0 K, with each one's Grüneisen parameter under an even pressure in brackets. At q = (1/4, 1/4, 1/4), which stands for 25.0% of the zone: 2 × 49 (2.42), 91 (1.40), 2 × 162 (3.49), 340 (0.94). At q = (3/4, 1/4, 1/4), which stands for 75.0% of the zone: 76 (1.58), 90 (1.95), 114 (1.21), 166 (3.35), 175 (3.09), 258 (1.46). Here q is in the reciprocal axes of the conventional cell.", "In DFT the crystal is stable at the wavevectors that were calculated, near the volume that zero-point motion gives it, and hasn't been tested elsewhere. It is stable throughout the zone in the learned potentials PET-OMAD, PET-MAD and PET-OMat, on structures that the potentials relaxed and DFT didn't. Left out are defects, melting and other changes of phase, and any anharmonicity beyond the modes' shift with strain."], "on_the_method": {"caveats": ["The wavevectors were chosen by the learned potentials PET-OMAD and PET-MAD, which give 45.7 and 45.8 × 10⁻⁶/K for the mean coefficient, on structures that the potentials relaxed and DFT didn't. In our tests such a set typically missed a denser one's mean coefficient by 1%, and one time in ten by 4%.", "The full quasi-harmonic approximation, which lets the crystal soften as it swells and here, as a simplification, takes each frequency as a straight line in the strain, gives 84.3 × 10⁻⁶/K, which differs by over 15%, and so isn't counted as a result. In our test on alkali halides it was, in PBEsol, 30 to 60% above measurement, and in r²SCAN 10 to 25%, while the first-order value was within 10% in both.", "For the upper half (205 cm⁻¹, 98% on Li) those are 2.68 and 31.0. In our test, a finer set of wavevectors typically moved such a parameter by under 0.1, but by up to 0.4, and a frequency by up to 6%."]}}, "run_times": {"this_calculation": ["The learned potential PET-OMAD, relaxation, and quasi-harmonic phonons in supercells (2-atom unit cell): 31 s on 4 vCPUs (AMD EPYC).", "The learned potential PET-MAD, relaxation, and quasi-harmonic phonons in supercells (2-atom unit cell): 34 s on 4 vCPUs (AMD EPYC).", "The learned potential PET-OMat, relaxation, and quasi-harmonic phonons in supercells (2-atom unit cell): 30 s on 4 vCPUs (AMD EPYC).", "r²SCAN single point, 12 runs: from 1 s (2 atoms, 8×8×8 k-mesh) to 14 s (8 atoms, 60 k-points) on 4 vCPUs (Intel Xeon), summing to 69 s.", "Together these used 11 vCPU-minutes."]}}